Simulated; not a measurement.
{"formula": "MoNi12Al3", "space_group": "P4/mmm", "property": "Bader charges", "method": {"name": "r²SCAN, with Bader's analysis of the density", "program": "our DFT code", "known_error": "In our tests on over 100 crystals, our DFT code's and VASP's mean charges of an element differed by 0.01 e in the median, and by about 0.3 e at most, in perchlorates, where our DFT code's match a calculation with all the electrons."}, "notes": ["Sites are numbered by element in the order of the structure's list, and are given only where an element's atoms differ by 0.05 e or more.", "A Bader charge is not an oxidation state: in a salt it's usually smaller, and in an alloy it also counts how the atoms share the space.", "Our own script averages the atoms' charges, and gives any maximum of the density on a bond between two like atoms of a non-metal or metalloid to those atoms.", "Electrons between the atoms, as in an electride, count as an atom's unless the density has a maximum there."], "caution": "The crystal's structure or ground state is in some doubt; see the notes after the results.", "structure": {"cell": {"a": 3.547, "c": 14.119}, "sites": [["Mo", "1a", 0, 0, 0], ["Ni", "1c", 0.5, 0.5, 0], ["Ni", "1d", 0.5, 0.5, 0.5], ["Ni", "2h", 0.5, 0.5, 0.2511], ["Ni", "4i", 0, 0.5, 0.1259], ["Ni", "4i", 0, 0.5, 0.3768], ["Al", "1b", 0, 0, 0.5], ["Al", "2g", 0, 0, 0.256]], "relaxed_in": "r²SCAN", "starting_structure": "a calculated one from the Alexandria database"}, "values": {"mean_charges_e": {"Mo": 0.79, "Ni": -0.57, "Al": 2.02}, "charges_of_unlike_sites_e": {"Ni1": -0.26, "Ni2": -0.64, "Ni3": -0.69, "Ni4": -0.41, "Ni5": -0.73}, "mean_basin_volumes_Å3": {"Mo": 12.5, "Ni": 12.5, "Al": 5.1}}, "ground_state": {"method": "r²SCAN", "program": "our DFT code", "energy_above_hull_meV_per_atom": 0, "magnetic_order": "ferromagnetic", "kind_of_order_is_decided_in_this_method": false}, "notes_on_the_results": {"notes": ["The remaining notes are on the crystal's structure and ground state.", "The magnetic order is undecided, since the lowest states are too close to rank with confidence. DFT often gives a metal weak moments that the real one lacks, so this one's may not be real."]}, "run_times": {"this_property": ["Our DFT code, r²SCAN single point with Bader charges (16 atoms, 1,352 k-points, spin-polarised): 75 s on 16 vCPUs (AMD EPYC)."]}}